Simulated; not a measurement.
{"formula": "Y5Al3", "space_group": "P6_3/mcm", "property": "magnetic ground state among collinear orders", "method": {"name": "r²SCAN", "program": "dft", "known_error": "On metals with no moment on V to Ni or in an f shell in our tests, it told rightly whether a magnet has a net moment or is an antiferromagnet in 4 of 7, gave moments to 7 of 18 that have no magnetic order, and made weak magnets' moments several times too large. Its competing phases and elements may have used any of our builds. Put on one zero, their energies agreed within 0.13 meV per atom in nine of ten, but about one magnetic run in fifty ended in another state."}, "notes": ["The moments are spins alone, and a site's is that within a sphere whose radius is about 0.4 of its atom's shortest bond.", "A label such as Y2 counts that element's sites, in the structure's order."], "caution": "Some of these results are doubtful; see the notes after them.", "values": {"magnetic_order": "ferromagnetic", "kind_of_order_is_decided_in_this_method": false, "net_moment_μB_per_formula_unit": 1.03, "magnetisation_T": 0.054, "site_moments_μB": {"Y2": 0.09, "Al": 0.03}, "spin_polarisation_at_fermi_level_percent": -26, "list_of_orders": [{"order": "parallel spins", "energy_meV_per_magnetic_atom": -2.0}, {"order": "no moments", "energy_meV_per_magnetic_atom": 3.2}]}, "structure": {"cell": {"a": 8.867, "c": 6.505}, "sites": [["Y", "4d", "1/3", "2/3", 0], ["Y", "6g", 0.2458, 0, 0.25], ["Al", "6g", 0.6009, 0, 0.25]], "relaxed_in": "r²SCAN", "starting_structure": "a calculated one from the Materials Project"}, "ground_state": {"method": "r²SCAN", "program": "dft", "energy_above_hull_meV_per_atom": 44}, "notes_on_the_results": {"notes": ["By their coarse meshes of k-points, the list's energies can be several meV off.", "The polarisation is averaged over about 0.1 eV, and is negative since it favours the minority spin.", "Another structure of this formula, one built by analogy in space group I4/mcm, lies 36 meV per atom below the crystal.", "The magnetic order is undecided, since the lowest states are too close to rank with confidence. One of them has a net moment of 0.6 μB per formula unit, and the values are for another. DFT often gives a metal weak moments that the real one lacks, so this one's may not be real.", "No state is clearly lower than this one, of those found from seven collinear starts. The list's distances and energies, per magnetic atom, are from rougher runs with fewer k-points, on the structure relaxed from parallel spins. With the two compared states relaxed and with the full k-points, the best other state lies 1.0 meV per magnetic atom higher. Most of the moment lies outside the spheres of the atoms that count as magnetic, so these energies aren't couplings between those atoms' spins. One rougher run, whose opposed spins are slight within the atomic spheres, ended 1.0 meV per magnetic atom above parallel spins, and isn't counted among the other states. The atoms that count as magnetic here are 3/5 of the Y."]}}